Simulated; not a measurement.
{"formula": "BaAgGa", "space_group": "P2_13", "property": "relaxed structure and formation energy", "method": {"name": "r²SCAN", "program": "dft", "known_error": "On alloys and other crystals with few anions or none in our tests, it missed measured formation enthalpies by 0.05 eV per atom and volumes by 1.5% on average. Its competing phases and elements may have used any of our builds. Put on one zero, their energies agreed within 0.13 meV per atom in nine of ten, but about one magnetic run in fifty ended in another state."}, "notes": ["A learned potential took the relaxation's first steps, and DFT finished it. No distortion of lower symmetry was looked for, except any that an order of spins or orbitals brings, so the crystal may be unstable against one.", "The hull is built from a list of measured and predicted phases of these elements, in the same method. Most of those were relaxed by a learned potential and then loosely by DFT, which in a few left the potential's cell as it was.", "In our tests the cohesive energies of 22 transition metals missed by 0.4 eV per atom on average, and a compound carries its elements' errors in proportion.", "The states at the Fermi level are averaged over about 0.1 eV.", "The formation energy is relative to bcc Ba, fcc Ag and α-Ga.", "Our list of phases has no other structure of this formula, so none was compared."], "values": {"formation_energy_eV_per_atom": -0.386, "energy_above_hull_meV_per_atom": 48, "cohesive_energy_eV_per_atom": 2.97, "band_gap_eV": 0.0, "states_at_fermi_level_per_eV_per_atom": 0.24, "unenhanced_sommerfeld_coefficient_mJ_per_K2_per_mol_of_atoms": 0.57, "density_g_per_cm3": 6.02, "volume_Å3_per_atom": 28.97, "magnetic_order": "none", "dimensions_of_bonding": 3, "is_polar": false, "nearest_neighbours_Å": {"Ag–Ga": 2.54, "Ba–Ag": 3.39}, "neighbours": {"Ba": "4 Ag (1 at 3.39 and 3 at 3.59 Å), 7 Ga (3 at 3.58, 1 at 3.63 and 3 at 4.02 Å) and 6 Ba at 4.31 Å [3 more Ag at 4.13 Å]", "Ag": "3 Ga at 2.54 Å and 4 Ba (1 at 3.39 and 3 at 3.59 Å)", "Ga": "3 Ag at 2.54 Å and 4 Ba (3 at 3.58 and 1 at 3.63 Å)"}, "lowest_mixture_of_other_formulas": [{"formula": "BaAg2", "space_group": "P6/mmm", "share_of_atoms": 0.5, "formation_energy_eV_per_atom": -0.291, "structure_is_from": "the Materials Project"}, {"formula": "BaGa2", "space_group": "P6/mmm", "share_of_atoms": 0.5, "formation_energy_eV_per_atom": -0.577, "structure_is_from": "the Materials Project"}], "energy_above_that_mixture_meV_per_atom": 48}, "structure": {"cell": {"a": 7.031}, "sites": [["Ba", "4a", 0.1179, 0.1179, 0.1179], ["Ag", "4a", 0.8394, 0.8394, 0.8394], ["Ga", "4a", 0.4161, 0.4161, 0.4161]], "relaxed_in": "r²SCAN", "before_relaxation": {"source": "a calculated one from the Alexandria database", "space_group": "P2_13", "cell": {"a": 7.1}, "sites": [["Ba", "4a", 0.1205, 0.1205, 0.1205], ["Ag", "4a", 0.8379, 0.8379, 0.8379], ["Ga", "4a", 0.4186, 0.4186, 0.4186]]}}, "notes_on_the_results": {"notes": ["The BaAg₂ in the mixture lies 7 meV per atom below a measured form, which is in space group Imma (COD 2009180).", "No lower state came from starting with parallel spins.", "It has no gap, as the valence and conduction bands overlap, by at least 0.51 eV."]}, "run_times": {"relaxation_and_ground_state": ["The learned potential PET-MAD, first guess at the structure, which DFT may not use (12 atoms): 15 s on 4 vCPUs (Intel Xeon).", "r²SCAN single point, 5 runs (12 atoms): from 22 s (32 k-points, spin-polarised) to 65 s (250 k-points) on 4 vCPUs (Intel Xeon), summing to 3.2 min.", "r²SCAN relaxation (12 atoms, 108 k-points, 5 steps): 9 s on 16 vCPUs (AMD EPYC).", "r²SCAN single point with band energies, 2 runs (12 atoms, 128 k-points): 21 s (bands at 58 k-points) and 29 s (bands at 162 k-points) on 16 vCPUs (Intel Xeon).", "r²SCAN single point with band energies (12 atoms, 128 k-points, bands at 9 k-points): 24 s on 4 vCPUs (Intel Xeon).", "Together these used 31 vCPU-minutes."]}}